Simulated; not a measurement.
{"material": "Tb on CdZnTe₂(110)", "family": "semiconductors under one contact", "design": {"semiconductor": "CdZnTe2", "face": "(110)", "contact": "Tb"}, "name": "Tb on CdZnTe₂(110)", "semiconductor": "CdZnTe2", "semiconductor_face": "(110)", "contact": "Tb", "contact_structure": "hcp", "contact_space_group": "P6_3/mmc", "spin": "none, so any magnetic order is left out", "terminating_element": null, "segregated_element": null, "method": "Periodic cells of alternating semiconductor and contact, each with two interfaces and its own orientation of the contact, which takes the strain. The learned potential PET-MAD chose each cell's endings and arrangement. Our DFT code then relaxed all but the semiconductor's middle in r²SCAN (PAW, 480 eV). A barrier joins r²SCAN's Fermi level to the bulk's HSE06 band edges through the electrostatic potential in that middle, with spin–orbit coupling in the valence edge. It and the interface energy are means of the cell's two interfaces. The interface energy is against the bulk semiconductor and the strained contact, whose strain energy is the learned potential's, at the chemical potentials given, which are in the middle of any range that is left free, and against the pure element for any added atoms. That with no reservoir has each cell at the potentials that favour it least, of those that the two crystals allow with the difference between the two mixed elements held as given. A relaxation has settled once its forces are under 0.12 eV/Å and the next step promises under 0.03 eV, or once they are under 0.35 eV/Å and two steps have gained under 0.03 eV.", "check_against_measurements": {"summary": "The calculated electron barriers were compared with 84 published values, for cleanly laid metals and a few silicides on 16 semiconductors, and their difference between two semiconductors under one contact was 0.42 eV off (root mean square), or 0.38 eV without two partly finished cases. Diamond, SiC, GaN and ZnO were then set aside, as their barriers had been 0.6 to 1.2 eV off in separate checks of changing the contact, and on the other eleven it was 0.30 eV off, against 0.58 eV for predicting none, with barriers that were 0.16 eV too low on average, and nearly 0.4 eV on ZnS, ZnTe and CdTe. The difference between two contacts on one III–V crystal was worse than predicting none, and so was that between two nitrides or other such compounds on Si or Ge. On Ge, counting a later comparison, six of the seven contacts that were calculated under 0.35 eV measure 0.49 to 0.60. The ordered alloys, InAs, GaSb, AlSb, AlP, BP, BAs, BeTe, CdSe, the polar faces of CdS, compound contacts on any of these but Si and Ge, hole barriers, interface energies and the effect of changing the face are unchecked.", "properties": {"electron barrier": {"bar": "missed, with an error in a change of 0.42 eV, against a bar of 0.40 and 1.50 for predicting no change, once two partly finished cases are counted", "least_change_taken_as_resolved": "0.45 eV"}}, "failed": {"a barrier's change between two contacts on one III–V crystal": "an error in a change of 0.22 eV, against a bar of 0.40 and 0.17 for predicting no change", "a barrier's change between two nitrides or other such compounds on Si or Ge": "an error in a change of 0.36 eV, against a bar of 0.40 and 0.26 for predicting no change"}}, "known_limit": "Where our DFT code holds a lanthanide's 4f shell in the core, it uses pslibrary's PAW files with an added f projector. That projector was set by agreement with VASP, so a repeat in VASP isn't wholly independent.", "notes": ["the 4f electrons of Tb are held in the core, as for a trivalent atom", "every interface is clean and at 0 K; the search lets the outer 3 to 4 Å of each crystal mix, which for a reactive metal can take up most or all of the contact, as that may be only 11 Å thick", "the search is short and can miss the lowest arrangement, and the barriers have no image lowering or band bending", "the k-mesh is shifted to leave out the zone's centre, so states at a band's very edge aren't sampled; a negative barrier means that the Fermi level lies in the band, and its size is rough", "VASP supplied the band edges' small steps from the k-mesh to the true extrema, and the spin–orbit shift", "the learned potential was given Y in place of Tb", "the two mixed elements' chemical potentials differ as the energies of formation of CdTe and ZnTe do, or as nearly as the contact allows", "CdZnTe₂ is an ordered crystal, which stands for the alloy with equal parts", "a parent compound's calculated gap is 0.2 to 0.4 eV too narrow, so this crystal's is probably narrower than the real alloy's"], "caution": "Some of these results are doubtful; see the notes after them.", "electron_barrier_eV": 0.13, "hole_barrier_eV": 1.35, "hse06_band_gap_eV": 1.48, "interface_energy_J_per_m2": -1.74, "interface_energy_with_no_reservoir_J_per_m2": -1.49, "values_are": "means over the cells", "cells_without_a_result": 0, "barrier_standard_error_eV": 0.08, "barrier_standard_error_is": "from the 0.14 eV by which such a contact's cells usually scatter", "chemical_potentials_against_the_elements_eV": {"Cd": -0.56, "Zn": -0.56, "Te": -0.56, "Tb": 0.0}, "cells": [{"contact_face": "(10-10)", "contact_strains_percent": [6.6, -2.5], "area_angstrom2": 85.5, "formula": "Cd18Tb35Te42Zn18", "electron_barrier_eV": 0.12, "hole_barrier_eV": 1.36, "interface_energy_J_per_m2": -1.87, "rough_electron_barriers_at_the_semiconductors_upper_and_lower_faces_from_the_field_in_its_middle_eV": [0.0, 0.24], "k_mesh": [4, 2, 1], "largest_force_eV_per_angstrom": 0.058, "relaxation_settled": true, "thickest_mixed_layer_angstrom": 5.4, "contact_atoms": 35, "contact_atoms_over_3.6_angstrom_from_the_semiconductors": 8, "structure_from_the_learned_potential": {"lattice_angstrom": [[4.468, 6.376, 0.0], [-8.936, 6.376, 0.0], [-0.333, 1.977, 41.11]], "species": ["Tb", "Tb", "Tb", "Zn", "Te", "Te", "Tb", "Zn", "Tb", "Tb", "Tb", "Tb", "Zn", "Tb", "Te", "Te", "Cd", "Te", "Cd", "Tb", "Cd", "Tb", "Te", "Te", "Te", "Zn", "Te", "Zn", "Te", "Zn", "Te", "Te", "Cd", "Te", "Cd", "Te", "Cd", "Zn", "Te", "Zn", "Te", "Zn", "Te", "Te", "Cd", "Te", "Cd", "Te", "Cd", "Zn", "Te", "Zn", "Te", "Zn", "Te", "Te", "Cd", "Te", "Cd", "Te", "Cd", "Zn", "Te", "Zn", "Te", "Zn", "Te", "Te", "Cd", "Te", "Cd", "Te", "Cd", "Zn", "Zn", "Zn", "Te", "Te", "Te", "Te", "Te", "Te", "Tb", "Cd", "Tb", "Tb", "Tb", "Te", "Cd", "Te", "Te", "Cd", "Te", "Tb", "Tb", "Tb", "Tb", "Tb", "Tb", "Tb", "Tb", "Tb", "Tb", "Tb", "Tb", "Tb", "Tb", "Tb", "Tb", "Tb", "Tb", "Tb", "Tb"], "cartesian_positions_angstrom": [[-2.926, 10.686, -18.4], [-5.477, 7.402, -17.902], [-0.728, 4.283, -16.518], [-6.646, 5.68, -15.766], [-4.083, 9.335, -15.901], [-0.716, 7.302, -15.588], [2.36, 7.681, -14.874], [1.72, 4.842, -14.546], [-3.802, 6.49, -14.861], [-7.052, 8.339, -14.66], [-4.519, 11.303, -13.48], [-1.374, 9.801, -14.037], [-2.812, 3.998, -14.254], [-0.543, 5.653, -12.904], [-0.056, 1.438, -12.368], [-4.786, 8.238, -12.425], [1.893, 3.821, -11.976], [0.715, 8.404, -12.276], [-3.566, 5.348, -11.984], [-6.682, 6.467, -10.652], [-2.044, 7.471, -10.743], [2.332, 6.637, -10.468], [-4.476, 10.969, -9.932], [-0.013, 4.779, -9.966], [-4.735, 4.537, -9.608], [-4.506, 6.412, -7.759], [-2.268, 7.852, -7.916], [-8.888, 6.37, -7.79], [-6.731, 7.963, -8.03], [-0.022, 6.424, -7.735], [2.254, 7.908, -7.867], [-4.468, 4.912, -5.585], [-2.234, 9.564, -5.585], [-4.468, 11.288, -5.585], [2.234, 3.188, -5.585], [0.0, 4.912, -5.585], [-2.234, 3.188, -5.585], [-4.468, 6.376, -3.351], [-2.234, 7.841, -3.351], [-8.936, 6.376, -3.351], [-6.702, 7.841, -3.351], [0.0, 6.376, -3.351], [2.234, 7.841, -3.351], [-4.468, 4.912, -1.117], [-2.234, 9.564, -1.117], [-4.468, 11.288, -1.117], [2.234, 3.188, -1.117], [0.0, 4.912, -1.117], [-2.234, 3.188, -1.117], [-4.468, 6.376, 1.117], [-2.234, 7.841, 1.117], [-8.936, 6.376, 1.117], [-6.702, 7.841, 1.117], [0.0, 6.376, 1.117], [2.234, 7.841, 1.117], [-4.468, 4.912, 3.351], [-2.234, 9.564, 3.351], [-4.468, 11.288, 3.351], [2.234, 3.188, 3.351], [0.0, 4.912, 3.351], [-2.234, 3.188, 3.351], [-4.468, 6.376, 5.585], [-2.234, 7.841, 5.585], [-8.936, 6.376, 5.585], [-6.702, 7.841, 5.585], [0.0, 6.376, 5.585], [2.234, 7.841, 5.585], [-4.394, 4.879, 7.775], [-2.198, 9.585, 7.794], [-4.519, 11.196, 7.723], [2.204, 3.066, 7.907], [-0.001, 4.83, 7.74], [-2.208, 3.066, 7.908], [-4.379, 6.54, 9.781], [-0.073, 6.346, 9.846], [4.417, 6.223, 9.907], [-6.808, 7.705, 10.196], [-2.139, 8.021, 10.18], [2.205, 7.741, 10.394], [-4.662, 10.543, 11.746], [-0.102, 4.524, 11.843], [-4.274, 5.248, 12.104], [-2.038, 9.83, 12.913], [-0.596, 7.144, 12.94], [2.279, 5.786, 13.195], [-5.752, 7.895, 13.107], [-2.478, 3.074, 13.074], [-3.319, 7.945, 14.888], [-0.795, 1.326, 15.27], [-6.848, 5.643, 15.01], [1.824, 3.503, 15.109], [0.381, 7.937, 15.533], [-1.805, 4.404, 15.802], [-4.321, 5.731, 16.792], [2.267, 5.835, 17.388], [-2.068, 9.505, 17.22], [0.196, 3.164, 17.805], [-7.86, 6.342, 17.79], [-1.035, 6.28, 18.233], [-3.266, 2.829, 18.274], [-5.263, 8.899, 17.294], [-1.139, 1.308, 20.508], [-5.57, 4.794, 20.132], [1.113, 5.03, 20.736], [-3.448, 7.551, 20.103], [-0.086, 8.028, 21.325], [-4.525, 10.72, 20.124], [-2.235, 4.608, 21.284], [-6.74, 8.261, 20.219], [2.298, 6.597, 23.815], [-2.607, 9.32, 22.977], [-0.14, 3.079, 23.471], [-4.461, 5.787, 23.796]]}, "structure_relaxed_in_r2scan": {"lattice_angstrom": [[4.468, 6.376, 0.0], [-8.936, 6.376, 0.0], [-0.34, 1.983, 41.065]], "species": ["Tb", "Tb", "Tb", "Zn", "Te", "Te", "Tb", "Zn", "Tb", "Tb", "Tb", "Tb", "Zn", "Tb", "Te", "Te", "Cd", "Te", "Cd", "Tb", "Cd", "Tb", "Te", "Te", "Te", "Zn", "Te", "Zn", "Te", "Zn", "Te", "Te", "Cd", "Te", "Cd", "Te", "Cd", "Zn", "Te", "Zn", "Te", "Zn", "Te", "Te", "Cd", "Te", "Cd", "Te", "Cd", "Zn", "Te", "Zn", "Te", "Zn", "Te", "Te", "Cd", "Te", "Cd", "Te", "Cd", "Zn", "Te", "Zn", "Te", "Zn", "Te", "Te", "Cd", "Te", "Cd", "Te", "Cd", "Zn", "Zn", "Zn", "Te", "Te", "Te", "Te", "Te", "Te", "Tb", "Cd", "Tb", "Tb", "Tb", "Te", "Cd", "Te", "Te", "Cd", "Te", "Tb", "Tb", "Tb", "Tb", "Tb", "Tb", "Tb", "Tb", "Tb", "Tb", "Tb", "Tb", "Tb", "Tb", "Tb", "Tb", "Tb", "Tb", "Tb", "Tb"], "cartesian_positions_angstrom": [[-2.923, 10.659, -18.411], [-5.43, 7.395, -17.902], [-0.702, 4.253, -16.547], [-6.744, 5.7, -15.827], [-4.07, 9.329, -15.915], [-0.793, 7.156, -15.491], [2.327, 7.73, -14.872], [1.818, 4.91, -14.492], [-3.966, 6.457, -14.923], [-7.063, 8.385, -14.724], [-4.449, 11.357, -13.528], [-1.356, 9.743, -14.184], [-2.796, 4.037, -14.31], [-0.519, 5.509, -12.871], [-0.038, 1.483, -12.395], [-4.72, 8.253, -12.428], [1.998, 3.81, -11.972], [0.595, 8.401, -12.244], [-3.668, 5.281, -12.065], [-6.662, 6.545, -10.633], [-2.036, 7.275, -10.739], [2.318, 6.656, -10.533], [-4.436, 11.019, -9.915], [0.056, 4.75, -9.875], [-4.731, 4.572, -9.583], [-4.488, 6.425, -7.773], [-2.262, 7.867, -7.903], [-8.91, 6.368, -7.806], [-6.739, 7.959, -7.969], [-0.03, 6.428, -7.754], [2.251, 7.906, -7.867], [-4.468, 4.912, -5.585], [-2.234, 9.564, -5.585], [-4.468, 11.288, -5.585], [2.234, 3.188, -5.585], [0.0, 4.912, -5.585], [-2.234, 3.188, -5.585], [-4.468, 6.376, -3.351], [-2.234, 7.841, -3.351], [-8.936, 6.376, -3.351], [-6.702, 7.841, -3.351], [0.0, 6.376, -3.351], [2.234, 7.841, -3.351], [-4.468, 4.912, -1.117], [-2.234, 9.564, -1.117], [-4.468, 11.288, -1.117], [2.234, 3.188, -1.117], [0.0, 4.912, -1.117], [-2.234, 3.188, -1.117], [-4.468, 6.376, 1.117], [-2.234, 7.841, 1.117], [-8.936, 6.376, 1.117], [-6.702, 7.841, 1.117], [0.0, 6.376, 1.117], [2.234, 7.841, 1.117], [-4.468, 4.912, 3.351], [-2.234, 9.564, 3.351], [-4.468, 11.288, 3.351], [2.234, 3.188, 3.351], [0.0, 4.912, 3.351], [-2.234, 3.188, 3.351], [-4.468, 6.376, 5.585], [-2.234, 7.841, 5.585], [-8.936, 6.376, 5.585], [-6.702, 7.841, 5.585], [0.0, 6.376, 5.585], [2.234, 7.841, 5.585], [-4.412, 4.876, 7.755], [-2.212, 9.573, 7.836], [-4.524, 11.199, 7.697], [2.185, 3.091, 7.913], [-0.02, 4.848, 7.746], [-2.222, 3.072, 7.934], [-4.432, 6.532, 9.789], [-0.118, 6.317, 9.918], [4.391, 6.233, 9.903], [-6.835, 7.718, 10.152], [-2.18, 7.991, 10.175], [2.182, 7.756, 10.366], [-4.7, 10.544, 11.654], [-0.103, 4.55, 11.911], [-4.354, 5.237, 12.082], [-2.122, 9.859, 12.939], [-0.569, 7.196, 13.076], [2.337, 5.837, 13.165], [-5.869, 7.877, 13.163], [-2.521, 3.122, 13.145], [-3.366, 7.887, 14.824], [-0.784, 1.376, 15.281], [-6.925, 5.622, 15.05], [1.959, 3.654, 15.174], [0.452, 8.023, 15.627], [-1.723, 4.398, 15.825], [-4.341, 5.652, 16.766], [2.31, 5.865, 17.496], [-2.042, 9.439, 17.2], [0.256, 3.155, 17.874], [-7.807, 6.32, 17.849], [-1.027, 6.276, 18.217], [-3.216, 2.832, 18.323], [-5.253, 8.828, 17.342], [-1.112, 1.278, 20.531], [-5.577, 4.727, 20.091], [1.151, 5.03, 20.8], [-3.44, 7.52, 20.077], [-0.095, 7.996, 21.288], [-4.56, 10.685, 20.114], [-2.186, 4.559, 21.252], [-6.696, 8.261, 20.241], [2.334, 6.668, 23.813], [-2.538, 9.287, 22.97], [-0.061, 3.082, 23.436], [-4.461, 5.774, 23.64]]}}, {"contact_face": "(0001)", "contact_strains_percent": [0.8, -2.1], "area_angstrom2": 114.0, "formula": "Cd25Tb50Te53Zn21", "electron_barrier_eV": 0.12, "hole_barrier_eV": 1.35, "interface_energy_J_per_m2": -1.66, "rough_electron_barriers_at_the_semiconductors_upper_and_lower_faces_from_the_field_in_its_middle_eV": [0.26, -0.01], "depth_of_the_deepest_atom_whose_bonding_differs_from_the_bulks_angstrom": 4.2, "k_mesh": [4, 2, 1], "largest_force_eV_per_angstrom": 0.055, "relaxation_settled": true, "thickest_mixed_layer_angstrom": 4.6, "contact_atoms": 50, "contact_atoms_over_3.6_angstrom_from_the_semiconductors": 14, "structure_from_the_learned_potential": {"lattice_angstrom": [[0.0, 6.376, 0.0], [-17.871, 0.0, 0.0], [6.661, -0.969, 41.373]], "species": ["Tb", "Tb", "Tb", "Tb", "Tb", "Tb", "Tb", "Tb", "Tb", "Tb", "Te", "Te", "Te", "Te", "Te", "Tb", "Tb", "Tb", "Tb", "Tb", "Tb", "Tb", "Cd", "Tb", "Cd", "Cd", "Cd", "Tb", "Cd", "Te", "Te", "Te", "Te", "Zn", "Te", "Zn", "Te", "Zn", "Te", "Zn", "Te", "Te", "Cd", "Te", "Cd", "Te", "Cd", "Te", "Cd", "Zn", "Te", "Zn", "Te", "Zn", "Te", "Zn", "Te", "Te", "Cd", "Te", "Cd", "Te", "Cd", "Te", "Cd", "Zn", "Te", "Zn", "Te", "Zn", "Te", "Zn", "Te", "Te", "Cd", "Te", "Cd", "Te", "Cd", "Te", "Cd", "Zn", "Te", "Zn", "Te", "Zn", "Te", "Zn", "Te", "Te", "Cd", "Te", "Cd", "Te", "Cd", "Te", "Cd", "Zn", "Zn", "Te", "Te", "Te", "Te", "Cd", "Cd", "Cd", "Tb", "Tb", "Zn", "Tb", "Tb", "Zn", "Te", "Te", "Zn", "Te", "Te", "Te", "Cd", "Tb", "Tb", "Tb", "Tb", "Tb", "Tb", "Tb", "Te", "Te", "Te", "Tb", "Tb", "Tb", "Tb", "Tb", "Tb", "Tb", "Tb", "Tb", "Tb", "Tb", "Tb", "Tb", "Tb", "Tb", "Tb", "Tb", "Tb", "Tb", "Tb"], "cartesian_positions_angstrom": [[-12.639, 2.02, -16.582], [-1.781, 2.192, -16.619], [-9.086, 2.004, -16.473], [-14.686, 5.703, -16.372], [-5.412, 2.177, -16.322], [-7.161, 5.368, -16.302], [-0.189, 5.393, -16.399], [-10.901, 5.098, -16.342], [-3.717, 5.188, -16.086], [-16.09, 2.546, -15.783], [-13.323, 3.938, -14.246], [-11.053, 0.805, -14.181], [-1.962, 0.355, -14.081], [-8.723, 3.964, -14.051], [-5.531, 0.432, -13.706], [-1.207, 3.668, -13.5], [-13.775, 0.845, -13.102], [-8.412, 0.845, -13.049], [-17.069, 0.626, -13.092], [-5.823, 3.843, -12.856], [-15.554, 4.009, -12.15], [-11.123, 4.596, -12.191], [-3.348, 2.747, -11.472], [-2.683, 6.123, -11.128], [-8.578, 2.892, -10.867], [-0.511, 2.337, -10.788], [-11.739, 1.973, -10.754], [-6.036, 1.003, -10.583], [-15.376, 1.375, -10.568], [-8.864, 5.714, -10.394], [-17.744, 5.262, -10.422], [-13.347, 5.354, -10.335], [-4.986, 4.648, -9.802], [-13.36, 0.026, -7.73], [-15.631, 1.427, -7.773], [-9.057, 0.102, -7.698], [-11.227, 1.561, -7.88], [-4.466, 0.084, -7.706], [-6.775, 1.509, -7.772], [-17.88, 0.064, -7.709], [-2.192, 1.511, -8.104], [-13.403, 4.912, -5.585], [-15.637, 3.188, -5.585], [-8.936, 4.912, -5.585], [-11.169, 3.188, -5.585], [-4.468, 4.912, -5.585], [-6.702, 3.188, -5.585], [-17.871, 4.912, -5.585], [-2.234, 3.188, -5.585], [-13.403, 0.0, -3.351], [-15.637, 1.464, -3.351], [-8.936, 0.0, -3.351], [-11.169, 1.464, -3.351], [-4.468, 0.0, -3.351], [-6.702, 1.464, -3.351], [-17.871, 0.0, -3.351], [-2.234, 1.464, -3.351], [-13.403, 4.912, -1.117], [-15.637, 3.188, -1.117], [-8.936, 4.912, -1.117], [-11.169, 3.188, -1.117], [-4.468, 4.912, -1.117], [-6.702, 3.188, -1.117], [-17.871, 4.912, -1.117], [-2.234, 3.188, -1.117], [-13.403, 0.0, 1.117], [-15.637, 1.464, 1.117], [-8.936, 0.0, 1.117], [-11.169, 1.464, 1.117], [-4.468, 0.0, 1.117], [-6.702, 1.464, 1.117], [-17.871, 0.0, 1.117], [-2.234, 1.464, 1.117], [-13.403, 4.912, 3.351], [-15.637, 3.188, 3.351], [-8.936, 4.912, 3.351], [-11.169, 3.188, 3.351], [-4.468, 4.912, 3.351], [-6.702, 3.188, 3.351], [-17.871, 4.912, 3.351], [-2.234, 3.188, 3.351], [-13.403, 0.0, 5.585], [-15.637, 1.464, 5.585], [-8.936, 0.0, 5.585], [-11.169, 1.464, 5.585], [-4.468, 0.0, 5.585], [-6.702, 1.464, 5.585], [-17.871, 0.0, 5.585], [-2.234, 1.464, 5.585], [-13.385, 4.82, 7.655], [-15.739, 3.297, 7.669], [-8.92, 4.738, 7.714], [-11.223, 3.101, 7.832], [-4.473, 4.985, 7.951], [-6.551, 3.1, 7.901], [-17.944, 4.993, 7.836], [-2.29, 3.198, 7.837], [-8.89, 0.272, 9.392], [-17.771, 6.307, 10.117], [-15.509, 1.674, 9.947], [-6.863, 1.517, 10.288], [-2.049, 1.854, 10.396], [-11.045, 1.469, 10.288], [-13.58, 5.897, 10.217], [-4.236, 6.009, 10.739], [-14.632, 3.98, 11.9], [-8.951, 2.558, 12.372], [-17.427, 2.053, 12.214], [0.347, 5.098, 12.213], [-3.583, 2.202, 13.171], [-12.264, 0.229, 12.942], [-3.666, 5.276, 13.2], [-6.345, 3.514, 13.506], [-15.192, 0.375, 13.96], [-1.327, 4.105, 13.982], [-11.944, 3.463, 13.63], [-1.21, 0.548, 14.205], [-9.24, 0.294, 14.199], [-16.142, 3.798, 14.316], [-7.069, 2.136, 16.072], [-3.103, 5.506, 16.14], [-13.402, 5.136, 16.075], [0.684, 5.687, 16.419], [-11.284, 1.633, 16.068], [-14.922, 2.071, 16.517], [-0.768, 2.534, 16.495], [-3.926, 2.237, 16.7], [-6.131, 5.489, 16.901], [-9.502, 3.801, 16.913], [-15.045, 4.447, 19.16], [-16.757, 1.256, 19.3], [-13.111, 1.133, 19.198], [-11.476, 4.374, 19.141], [-4.258, 4.217, 19.251], [-7.736, 4.305, 19.332], [-5.893, 1.064, 19.359], [-2.374, 1.097, 19.318], [-0.711, 4.451, 19.385], [-9.494, 1.298, 19.221], [-14.901, 2.333, 22.111], [-13.203, 5.434, 22.112], [-0.598, 2.248, 22.219], [-16.684, 5.484, 22.226], [-4.177, 2.182, 22.131], [-2.445, 5.355, 22.201], [-7.856, 2.259, 22.242], [-5.996, 5.328, 22.164], [-11.278, 2.357, 22.009], [-9.654, 5.574, 22.052]]}, "structure_relaxed_in_r2scan": {"lattice_angstrom": [[0.0, 6.376, 0.0], [-17.871, 0.0, 0.0], [6.694, -1.035, 41.341]], "species": ["Tb", "Tb", "Tb", "Tb", "Tb", "Tb", "Tb", "Tb", "Tb", "Tb", "Te", "Te", "Te", "Te", "Te", "Tb", "Tb", "Tb", "Tb", "Tb", "Tb", "Tb", "Cd", "Tb", "Cd", "Cd", "Cd", "Tb", "Cd", "Te", "Te", "Te", "Te", "Zn", "Te", "Zn", "Te", "Zn", "Te", "Zn", "Te", "Te", "Cd", "Te", "Cd", "Te", "Cd", "Te", "Cd", "Zn", "Te", "Zn", "Te", "Zn", "Te", "Zn", "Te", "Te", "Cd", "Te", "Cd", "Te", "Cd", "Te", "Cd", "Zn", "Te", "Zn", "Te", "Zn", "Te", "Zn", "Te", "Te", "Cd", "Te", "Cd", "Te", "Cd", "Te", "Cd", "Zn", "Te", "Zn", "Te", "Zn", "Te", "Zn", "Te", "Te", "Cd", "Te", "Cd", "Te", "Cd", "Te", "Cd", "Zn", "Zn", "Te", "Te", "Te", "Te", "Cd", "Cd", "Cd", "Tb", "Tb", "Zn", "Tb", "Tb", "Zn", "Te", "Te", "Zn", "Te", "Te", "Te", "Cd", "Tb", "Tb", "Tb", "Tb", "Tb", "Tb", "Tb", "Te", "Te", "Te", "Tb", "Tb", "Tb", "Tb", "Tb", "Tb", "Tb", "Tb", "Tb", "Tb", "Tb", "Tb", "Tb", "Tb", "Tb", "Tb", "Tb", "Tb", "Tb", "Tb"], "cartesian_positions_angstrom": [[-12.685, 2.006, -16.58], [-1.81, 2.271, -16.7], [-9.051, 2.009, -16.474], [-14.711, 5.733, -16.444], [-5.452, 2.211, -16.366], [-7.15, 5.334, -16.299], [-0.259, 5.369, -16.509], [-10.946, 5.072, -16.393], [-3.741, 5.166, -15.971], [-16.074, 2.607, -15.778], [-13.353, 3.998, -14.263], [-10.988, 0.79, -14.24], [-1.846, 0.435, -14.207], [-8.653, 3.949, -13.998], [-5.544, 0.468, -13.717], [-1.156, 3.683, -13.558], [-13.721, 0.842, -13.17], [-8.417, 0.882, -12.937], [-16.934, 0.678, -13.154], [-5.72, 3.805, -12.941], [-15.552, 4.0, -12.111], [-11.117, 4.547, -12.242], [-3.248, 2.845, -11.426], [-2.721, 6.225, -11.392], [-8.723, 2.861, -10.736], [-0.391, 2.316, -10.855], [-11.833, 1.953, -10.764], [-5.969, 1.164, -10.543], [-15.311, 1.294, -10.598], [-8.833, 5.722, -10.373], [-17.86, 5.311, -10.483], [-13.278, 5.25, -10.273], [-4.929, 4.719, -9.848], [-13.376, 0.027, -7.756], [-15.651, 1.425, -7.783], [-9.079, 0.092, -7.742], [-11.239, 1.574, -7.869], [-4.467, 0.045, -7.711], [-6.792, 1.496, -7.731], [-17.938, 0.074, -7.753], [-2.273, 1.528, -8.055], [-13.403, 4.912, -5.585], [-15.637, 3.188, -5.585], [-8.936, 4.912, -5.585], [-11.169, 3.188, -5.585], [-4.468, 4.912, -5.585], [-6.702, 3.188, -5.585], [-17.871, 4.912, -5.585], [-2.234, 3.188, -5.585], [-13.403, 0.0, -3.351], [-15.637, 1.464, -3.351], [-8.936, 0.0, -3.351], [-11.169, 1.464, -3.351], [-4.468, 0.0, -3.351], [-6.702, 1.464, -3.351], [-17.871, 0.0, -3.351], [-2.234, 1.464, -3.351], [-13.403, 4.912, -1.117], [-15.637, 3.188, -1.117], [-8.936, 4.912, -1.117], [-11.169, 3.188, -1.117], [-4.468, 4.912, -1.117], [-6.702, 3.188, -1.117], [-17.871, 4.912, -1.117], [-2.234, 3.188, -1.117], [-13.403, 0.0, 1.117], [-15.637, 1.464, 1.117], [-8.936, 0.0, 1.117], [-11.169, 1.464, 1.117], [-4.468, 0.0, 1.117], [-6.702, 1.464, 1.117], [-17.871, 0.0, 1.117], [-2.234, 1.464, 1.117], [-13.403, 4.912, 3.351], [-15.637, 3.188, 3.351], [-8.936, 4.912, 3.351], [-11.169, 3.188, 3.351], [-4.468, 4.912, 3.351], [-6.702, 3.188, 3.351], [-17.871, 4.912, 3.351], [-2.234, 3.188, 3.351], [-13.403, 0.0, 5.585], [-15.637, 1.464, 5.585], [-8.936, 0.0, 5.585], [-11.169, 1.464, 5.585], [-4.468, 0.0, 5.585], [-6.702, 1.464, 5.585], [-17.871, 0.0, 5.585], [-2.234, 1.464, 5.585], [-13.392, 4.825, 7.648], [-15.753, 3.299, 7.707], [-8.93, 4.739, 7.681], [-11.235, 3.093, 7.867], [-4.478, 4.984, 7.911], [-6.565, 3.105, 7.923], [-17.942, 5.013, 7.823], [-2.282, 3.202, 7.89], [-8.89, 0.284, 9.356], [-17.796, 6.312, 10.14], [-15.466, 1.674, 9.957], [-6.903, 1.543, 10.279], [-2.029, 1.86, 10.405], [-11.02, 1.475, 10.283], [-13.531, 5.881, 10.244], [-4.257, 6.04, 10.721], [-14.652, 3.981, 11.925], [-9.001, 2.644, 12.424], [-17.36, 2.0, 12.287], [0.269, 5.039, 12.197], [-3.56, 2.179, 13.29], [-12.243, 0.216, 12.995], [-3.831, 5.381, 13.206], [-6.302, 3.511, 13.456], [-15.185, 0.419, 14.015], [-1.311, 4.114, 14.024], [-11.939, 3.461, 13.632], [-1.161, 0.522, 14.28], [-9.253, 0.334, 14.231], [-16.15, 3.858, 14.312], [-7.032, 2.091, 16.0], [-3.189, 5.455, 16.081], [-13.425, 5.15, 16.064], [0.697, 5.691, 16.518], [-11.382, 1.581, 16.147], [-14.965, 2.197, 16.591], [-0.747, 2.567, 16.554], [-3.915, 2.208, 16.648], [-6.205, 5.476, 16.907], [-9.456, 3.678, 16.92], [-15.052, 4.444, 19.214], [-16.788, 1.234, 19.373], [-13.12, 1.083, 19.248], [-11.478, 4.346, 19.122], [-4.291, 4.142, 19.171], [-7.744, 4.267, 19.386], [-5.865, 1.036, 19.318], [-2.358, 1.024, 19.283], [-0.704, 4.39, 19.503], [-9.482, 1.224, 19.204], [-14.908, 2.354, 22.06], [-13.215, 5.375, 22.097], [-0.626, 2.208, 22.209], [-16.687, 5.443, 22.241], [-4.163, 2.157, 22.039], [-2.486, 5.346, 22.184], [-7.839, 2.174, 22.213], [-5.976, 5.262, 22.109], [-11.233, 2.332, 21.956], [-9.699, 5.552, 21.99]]}}, {"contact_face": "(10-11)", "contact_strains_percent": [-1.2, -2.1], "area_angstrom2": 114.0, "formula": "Cd24Tb48Te54Zn26", "electron_barrier_eV": 0.14, "hole_barrier_eV": 1.33, "interface_energy_J_per_m2": -1.7, "rough_electron_barriers_at_the_semiconductors_upper_and_lower_faces_from_the_field_in_its_middle_eV": [0.01, 0.28], "depth_of_the_deepest_atom_whose_bonding_differs_from_the_bulks_angstrom": 4.1, "k_mesh": [4, 4, 1], "largest_force_eV_per_angstrom": 0.06, "relaxation_settled": true, "thickest_mixed_layer_angstrom": 5.8, "contact_atoms": 48, "contact_atoms_over_3.6_angstrom_from_the_semiconductors": 7, "structure_from_the_learned_potential": {"lattice_angstrom": [[8.936, 6.376, 0.0], [-8.936, 6.376, 0.0], [-4.982, -2.025, 41.62]], "species": ["Tb", "Tb", "Tb", "Tb", "Tb", "Zn", "Zn", "Zn", "Tb", "Tb", "Tb", "Tb", "Tb", "Tb", "Tb", "Te", "Tb", "Te", "Zn", "Te", "Te", "Cd", "Te", "Tb", "Tb", "Tb", "Tb", "Tb", "Cd", "Cd", "Te", "Cd", "Te", "Te", "Te", "Zn", "Te", "Zn", "Te", "Zn", "Te", "Zn", "Te", "Te", "Cd", "Te", "Cd", "Te", "Cd", "Te", "Cd", "Zn", "Te", "Zn", "Te", "Zn", "Te", "Zn", "Te", "Te", "Cd", "Te", "Cd", "Te", "Cd", "Te", "Cd", "Zn", "Te", "Zn", "Te", "Zn", "Te", "Zn", "Te", "Te", "Cd", "Te", "Cd", "Te", "Cd", "Te", "Cd", "Zn", "Te", "Zn", "Te", "Zn", "Te", "Zn", "Te", "Te", "Cd", "Te", "Cd", "Te", "Cd", "Te", "Cd", "Zn", "Zn", "Zn", "Zn", "Te", "Te", "Te", "Te", "Te", "Te", "Te", "Te", "Cd", "Tb", "Tb", "Tb", "Tb", "Tb", "Te", "Te", "Cd", "Te", "Cd", "Te", "Tb", "Zn", "Cd", "Te", "Tb", "Tb", "Tb", "Tb", "Tb", "Tb", "Tb", "Tb", "Zn", "Tb", "Tb", "Tb", "Tb", "Tb", "Tb", "Tb", "Tb", "Tb", "Tb", "Tb", "Tb", "Tb", "Tb", "Tb", "Tb"], "cartesian_positions_angstrom": [[-0.674, 9.702, -18.32], [1.353, 3.464, -18.124], [-4.109, 9.836, -18.045], [2.98, 9.786, -18.056], [-3.967, 1.671, -15.711], [1.004, 7.59, -16.94], [-5.874, 7.658, -16.86], [0.861, 11.102, -16.337], [-2.288, 7.74, -15.772], [3.036, 5.732, -15.88], [-2.142, 11.301, -15.455], [0.011, 1.426, -15.538], [0.051, 5.064, -15.229], [-5.2, 5.259, -15.222], [3.428, 2.951, -14.54], [-2.55, 3.819, -14.207], [1.672, 8.77, -14.342], [0.768, 11.697, -13.642], [4.69, 5.791, -13.544], [-0.559, 7.229, -13.124], [-4.356, 7.125, -12.897], [-2.639, 9.608, -12.957], [0.955, 2.762, -12.797], [4.645, 8.564, -12.136], [7.237, 5.921, -11.823], [1.94, 5.653, -12.076], [-2.246, 5.361, -11.582], [-6.733, 6.682, -11.068], [1.83, 8.849, -10.81], [-1.593, 2.45, -10.439], [4.494, 5.864, -10.446], [-2.222, 9.404, -10.247], [-4.662, 4.532, -9.986], [0.184, 11.207, -9.748], [0.094, 4.844, -9.755], [-4.552, 6.351, -7.765], [2.168, 7.959, -7.908], [-8.808, 6.5, -7.625], [-2.301, 7.836, -7.888], [0.008, 6.48, -7.675], [6.777, 7.83, -7.765], [4.418, 6.555, -7.711], [-6.635, 7.961, -8.185], [-4.468, 4.912, -5.585], [2.234, 9.564, -5.585], [0.0, 11.288, -5.585], [-2.234, 9.564, -5.585], [0.0, 4.912, -5.585], [-2.234, 3.188, -5.585], [4.468, 4.912, -5.585], [2.234, 3.188, -5.585], [-4.468, 6.376, -3.351], [2.234, 7.841, -3.351], [-8.936, 6.376, -3.351], [-2.234, 7.841, -3.351], [0.0, 6.376, -3.351], [6.702, 7.841, -3.351], [4.468, 6.376, -3.351], [-6.702, 7.841, -3.351], [-4.468, 4.912, -1.117], [2.234, 9.564, -1.117], [0.0, 11.288, -1.117], [-2.234, 9.564, -1.117], [0.0, 4.912, -1.117], [-2.234, 3.188, -1.117], [4.468, 4.912, -1.117], [2.234, 3.188, -1.117], [-4.468, 6.376, 1.117], [2.234, 7.841, 1.117], [-8.936, 6.376, 1.117], [-2.234, 7.841, 1.117], [0.0, 6.376, 1.117], [6.702, 7.841, 1.117], [4.468, 6.376, 1.117], [-6.702, 7.841, 1.117], [-4.468, 4.912, 3.351], [2.234, 9.564, 3.351], [0.0, 11.288, 3.351], [-2.234, 9.564, 3.351], [0.0, 4.912, 3.351], [-2.234, 3.188, 3.351], [4.468, 4.912, 3.351], [2.234, 3.188, 3.351], [-4.468, 6.376, 5.585], [2.234, 7.841, 5.585], [-8.936, 6.376, 5.585], [-2.234, 7.841, 5.585], [0.0, 6.376, 5.585], [6.702, 7.841, 5.585], [4.468, 6.376, 5.585], [-6.702, 7.841, 5.585], [-4.407, 4.817, 7.7], [2.246, 9.555, 7.803], [-0.026, 11.211, 7.77], [-2.25, 9.46, 7.895], [-0.014, 4.89, 7.796], [-2.173, 3.094, 7.87], [4.504, 4.895, 7.8], [2.26, 3.22, 7.786], [-0.038, 0.068, 9.811], [-4.449, 6.265, 9.85], [4.421, 6.439, 9.919], [0.003, 6.26, 10.03], [2.144, 7.861, 10.105], [-6.68, 7.798, 9.974], [6.683, 7.853, 10.225], [-2.217, 7.866, 10.424], [-4.391, 4.569, 11.904], [0.016, 4.494, 12.121], [0.042, 11.468, 12.181], [4.101, 5.006, 12.092], [-5.024, 8.224, 12.21], [2.152, 9.425, 12.677], [-2.473, 9.987, 13.113], [-0.901, 1.664, 13.027], [-2.293, 6.142, 13.287], [2.176, 4.066, 14.233], [-0.2, 8.325, 14.392], [1.54, 1.191, 14.909], [-4.25, 8.194, 14.847], [6.616, 6.266, 15.09], [-1.669, 3.738, 15.334], [3.08, 10.222, 15.452], [0.265, 11.181, 15.58], [-3.743, 5.685, 16.188], [-0.021, 5.901, 16.06], [3.014, 6.374, 15.926], [-2.124, 8.028, 16.964], [5.101, 8.428, 16.765], [-0.408, 1.45, 17.454], [5.315, 4.78, 17.565], [-5.631, 7.936, 17.557], [1.354, 8.32, 17.809], [-5.716, 4.61, 18.402], [-1.796, 4.763, 18.221], [-0.032, 11.137, 18.481], [1.712, 4.643, 18.183], [-1.701, 9.386, 20.123], [-3.678, 6.543, 20.44], [-7.405, 6.569, 20.395], [0.021, 6.547, 20.742], [3.379, 6.68, 20.574], [6.993, 6.347, 20.515], [3.693, 3.221, 20.347], [-3.561, 2.845, 20.185], [-3.738, 10.758, 22.939], [1.722, 4.596, 23.147], [-0.092, 10.742, 22.885], [3.377, 10.663, 22.609], [-1.946, 4.534, 22.69], [0.002, 3.017, 20.525], [1.746, 7.965, 23.888]]}, "structure_relaxed_in_r2scan": {"lattice_angstrom": [[8.936, 6.376, 0.0], [-8.936, 6.376, 0.0], [-4.928, -1.957, 41.481]], "species": ["Tb", "Tb", "Tb", "Tb", "Tb", "Zn", "Zn", "Zn", "Tb", "Tb", "Tb", "Tb", "Tb", "Tb", "Tb", "Te", "Tb", "Te", "Zn", "Te", "Te", "Cd", "Te", "Tb", "Tb", "Tb", "Tb", "Tb", "Cd", "Cd", "Te", "Cd", "Te", "Te", "Te", "Zn", "Te", "Zn", "Te", "Zn", "Te", "Zn", "Te", "Te", "Cd", "Te", "Cd", "Te", "Cd", "Te", "Cd", "Zn", "Te", "Zn", "Te", "Zn", "Te", "Zn", "Te", "Te", "Cd", "Te", "Cd", "Te", "Cd", "Te", "Cd", "Zn", "Te", "Zn", "Te", "Zn", "Te", "Zn", "Te", "Te", "Cd", "Te", "Cd", "Te", "Cd", "Te", "Cd", "Zn", "Te", "Zn", "Te", "Zn", "Te", "Zn", "Te", "Te", "Cd", "Te", "Cd", "Te", "Cd", "Te", "Cd", "Zn", "Zn", "Zn", "Zn", "Te", "Te", "Te", "Te", "Te", "Te", "Te", "Te", "Cd", "Tb", "Tb", "Tb", "Tb", "Tb", "Te", "Te", "Cd", "Te", "Cd", "Te", "Tb", "Zn", "Cd", "Te", "Tb", "Tb", "Tb", "Tb", "Tb", "Tb", "Tb", "Tb", "Zn", "Tb", "Tb", "Tb", "Tb", "Tb", "Tb", "Tb", "Tb", "Tb", "Tb", "Tb", "Tb", "Tb", "Tb", "Tb", "Tb"], "cartesian_positions_angstrom": [[-0.693, 9.734, -18.307], [1.353, 3.386, -18.046], [-4.099, 9.758, -17.996], [2.974, 9.8, -18.063], [-4.058, 1.682, -15.718], [0.999, 7.671, -16.891], [-5.762, 7.516, -16.873], [0.896, 11.076, -16.275], [-2.28, 7.707, -15.779], [3.008, 5.721, -15.916], [-2.133, 11.274, -15.454], [-0.107, 1.42, -15.445], [0.143, 5.108, -15.235], [-5.126, 5.125, -15.242], [3.367, 2.968, -14.623], [-2.421, 3.746, -14.288], [1.734, 8.748, -14.301], [0.751, 11.648, -13.614], [4.669, 5.786, -13.618], [-0.541, 7.26, -13.098], [-4.36, 7.081, -13.015], [-2.715, 9.596, -12.982], [0.997, 2.681, -12.699], [4.682, 8.56, -12.24], [7.193, 5.934, -11.808], [1.947, 5.611, -12.112], [-2.253, 5.324, -11.691], [-6.659, 6.62, -11.087], [1.899, 8.85, -10.821], [-1.71, 2.474, -10.378], [4.464, 5.864, -10.425], [-2.303, 9.454, -10.25], [-4.594, 4.555, -9.902], [0.208, 11.189, -9.741], [0.051, 4.838, -9.774], [-4.525, 6.358, -7.793], [2.157, 7.966, -7.891], [-8.773, 6.49, -7.664], [-2.298, 7.868, -7.878], [-0.009, 6.47, -7.727], [6.789, 7.807, -7.737], [4.405, 6.564, -7.743], [-6.61, 7.971, -8.145], [-4.468, 4.912, -5.585], [2.234, 9.564, -5.585], [0.0, 11.288, -5.585], [-2.234, 9.564, -5.585], [0.0, 4.912, -5.585], [-2.234, 3.188, -5.585], [4.468, 4.912, -5.585], [2.234, 3.188, -5.585], [-4.468, 6.376, -3.351], [2.234, 7.841, -3.351], [-8.936, 6.376, -3.351], [-2.234, 7.841, -3.351], [0.0, 6.376, -3.351], [6.702, 7.841, -3.351], [4.468, 6.376, -3.351], [-6.702, 7.841, -3.351], [-4.468, 4.912, -1.117], [2.234, 9.564, -1.117], [0.0, 11.288, -1.117], [-2.234, 9.564, -1.117], [0.0, 4.912, -1.117], [-2.234, 3.188, -1.117], [4.468, 4.912, -1.117], [2.234, 3.188, -1.117], [-4.468, 6.376, 1.117], [2.234, 7.841, 1.117], [-8.936, 6.376, 1.117], [-2.234, 7.841, 1.117], [0.0, 6.376, 1.117], [6.702, 7.841, 1.117], [4.468, 6.376, 1.117], [-6.702, 7.841, 1.117], [-4.468, 4.912, 3.351], [2.234, 9.564, 3.351], [0.0, 11.288, 3.351], [-2.234, 9.564, 3.351], [0.0, 4.912, 3.351], [-2.234, 3.188, 3.351], [4.468, 4.912, 3.351], [2.234, 3.188, 3.351], [-4.468, 6.376, 5.585], [2.234, 7.841, 5.585], [-8.936, 6.376, 5.585], [-2.234, 7.841, 5.585], [0.0, 6.376, 5.585], [6.702, 7.841, 5.585], [4.468, 6.376, 5.585], [-6.702, 7.841, 5.585], [-4.416, 4.813, 7.689], [2.226, 9.553, 7.836], [-0.034, 11.215, 7.756], [-2.247, 9.437, 7.948], [0.008, 4.888, 7.765], [-2.166, 3.114, 7.879], [4.517, 4.899, 7.777], [2.279, 3.209, 7.833], [-0.011, 0.034, 9.84], [-4.45, 6.27, 9.84], [4.44, 6.461, 9.909], [0.013, 6.262, 10.016], [2.157, 7.876, 10.122], [-6.672, 7.803, 10.023], [6.715, 7.854, 10.194], [-2.216, 7.847, 10.383], [-4.439, 4.647, 11.924], [0.005, 4.536, 12.064], [0.045, 11.481, 12.223], [4.145, 4.939, 11.995], [-4.921, 8.089, 12.284], [2.143, 9.433, 12.761], [-2.469, 10.032, 13.268], [-0.97, 1.712, 13.064], [-2.274, 6.008, 13.47], [2.229, 4.038, 14.11], [-0.199, 8.351, 14.522], [1.435, 1.287, 15.007], [-4.23, 8.254, 14.963], [6.601, 6.256, 15.143], [-1.804, 3.628, 15.419], [3.135, 10.252, 15.526], [0.312, 11.257, 15.688], [-3.799, 5.717, 16.316], [-0.09, 5.733, 16.009], [2.96, 6.314, 15.843], [-2.101, 7.925, 17.066], [5.021, 8.306, 16.938], [-0.468, 1.516, 17.577], [5.205, 4.671, 17.5], [-5.678, 7.919, 17.589], [1.323, 8.282, 17.659], [-5.8, 4.549, 18.52], [-1.839, 4.746, 18.339], [-0.021, 11.08, 18.538], [1.671, 4.697, 18.202], [-1.823, 9.418, 20.104], [-3.7, 6.609, 20.372], [-7.434, 6.602, 20.37], [0.056, 6.692, 20.679], [3.429, 6.664, 20.429], [7.028, 6.36, 20.496], [3.57, 3.21, 20.361], [-3.556, 2.828, 20.266], [-3.692, 10.862, 22.854], [1.755, 4.647, 23.045], [0.072, 10.636, 22.684], [3.464, 10.718, 22.596], [-1.913, 4.643, 22.573], [-0.032, 3.037, 20.544], [1.846, 7.973, 23.888]]}}], "notes_on_the_results": {"notes": ["in cells 1 and 2 the two interfaces together are rich in the semiconductor's anions, as the search could choose among a face's endings and add atoms; a real contact with fewer to draw on could have another barrier", "at electron barriers under 0.16 eV the Fermi level is inside r²SCAN's own conduction band, whose electrons may hold the barrier up", "in all of its cells the two crystals have mixed, so the interface isn't abrupt: the barrier there is that of the mixed layer found, and not of the contact's own crystal and face, and the interface energy includes the heat of that reaction, as far as this thin cell and short search let it go", "the search could add or remove atoms at the chemical potentials given, as if from a reservoir, and the interface energy includes what that gained; had the two crystals been their only source, with pure elements left over or the alloy's proportions shifted, the same cells would give −1.49 J/m², or less if those elements reacted in turn"]}, "run_times": ["structure search with the learned potential PET-MAD, 3 runs (113 to 152 atoms): 752 to 1,156 s each on 16 vCPUs (AMD EPYC).", "r²SCAN relaxation in our DFT code (113 atoms): 319 s on 16 vCPUs (Intel Xeon).", "r²SCAN single point in our DFT code (113 atoms): 813 s on 16 vCPUs (AMD EPYC).", "r²SCAN relaxation in our DFT code, 2 runs (149 to 152 atoms): 230 to 287 s each on 60 vCPUs (AMD EPYC).", "r²SCAN single point in our DFT code, 2 runs (149 to 152 atoms): 170 to 225 s each on 60 vCPUs (AMD EPYC)."]}